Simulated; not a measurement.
{"subject": "A step of wet etching: the Si–Si bond of Si(OH)–Si across the dimer of a nine-atom cage cut from Si(100) and capped with H, attacked in water by OH⁻, with 3 further water molecules", "context": "The cluster is a free molecule that stands for one site of silicon, with no lattice to hold it. The etchant is met in TMAH, KOH and ammonia baths. Clusters and etchants are crossed systematically, so this needn't be a workable etch, and one step's rate isn't a film's etch rate.", "cluster_smiles": "O[Si:1]12[SiH2][SiH]3[SiH2][SiH]([SiH2]1)[SiH2][SiH:2]2[SiH2]3", "etchant_smiles": "[OH-:3]", "numbered_atoms": "1 is the centre, 2 leaves it, and 3 or an atom like it attacks. Protons on N, O, S and halogens are free to move, so the names are of the starting forms.", "total_charge": -1, "method": {"search": "A learned potential (OrbMol-v2), with a correction for the solvent that we fitted to DFT, searched at random for the complexes, intermediates and saddles, with protons passing directly or by way of the other molecules. It kept only paths on which the named etchant breaks the named bond, though a water may bind the centre too, and which leave the cluster's other bonds whole. So an attack by another of the molecules, on another bond or on a capping group may be faster. Most of that search ran on a quicker network that we taught to copy the potential, which then refined the lowest. All structures are closed shells, so no path by way of radicals, or of the solid's own electrons and holes, was searched.", "structures_and_vibrations": "B3LYP-D4 in PySCF, in a C-PCM continuum of water with SMD's radii (but at least 2 Å for metals), then converged the lowest candidates, followed each saddle downhill to both its ends by relaxations in short steps, and gave the vibrations, by differences of its forces. Its basis is def2-SVP on H to F, and def2-TZVP on heavier atoms without the main groups' f functions, with diffuse functions on N, chalcogens and halogens. Every structure, vibration and energy here is from DFT or beyond. ", "energies": "Final energies are single points by PySCF, in the def2-TZVPD basis with density fitting, in SMD's continuum of water at 25 °C, with SMD18's radii for Br and I and at least 2 Å for each metal. Elements past Kr have def2's scalar-relativistic core potentials, and there is no other relativity, no spin–orbit coupling and no counterpoise correction. The second continuum is C-PCM, with 1.2 times the van der Waals radii (1.32 Å for H, and at least 2.4 Å for metals) and no surface tensions. The values in a vacuum are on the same structures. There most ions with two or more negative charges don't bind their last electrons, which only the basis holds in. CCSD(T) is a composite estimate of its basis limit in a vacuum, with ωB97M-V's solvation energy added: Hartree–Fock in quadruple zeta, MP2's correlation extrapolated from triple and quadruple zeta (both by PySCF), and Psi4's DLPNO-CCSD(T) less its local MP2 in triple zeta, with its normal cut-offs, but for a tight one on pairs and looser ones on triples. The bases are jun-cc-pV(n+d)Z for H, B to F and Al to Cl, cc-pwCVnZ for the d block, and aug-cc-pwCVnZ less its highest diffuse shell for the heavier p block, with core potentials from Cu on. The d block's outer cores and the heavier p block's d shells are correlated, and other cores are frozen. On 14 small reactions of ours, the local approximation was 0.014 eV (0.6% of their mean size) from canonical CCSD(T) on average, and at most 0.04 eV (3%), and bound every complex a little too weakly.", "charges_and_bond_orders": "Charges, Wiberg's bond orders (both in intrinsic atomic orbitals) and frontier levels are ωB97M-V's in SMD. Atoms are numbered by their lines in that point's own structure, and angles are in degrees.", "free_energies": "A free energy adds to each method's energy the zero-point and thermal terms of a rigid rotor and harmonic oscillator, with Grimme's free-rotor entropy for soft modes, at 1 mol/L. Each state is the lowest arrangement that was found for it, with no symmetry number or entropy of conformers, so values are for one bond. Changes of conformer and of hydrogen bonds, the moves of protons away from an intermediate's centre or within the reactants' and products' complexes, and a metal's uptake of water are all taken to be fast.", "barriers_and_rates": "The barrier is the largest rise in free energy along the path, from the separate reactants, their complex, or any intermediate that is reached before that rise's top. B3LYP-D4, with estimated thermal terms, judges which minima off the path are so reached. But where such a minimum seemed deep enough to raise the barrier, and its way in lay within about 30 kJ/mol of that top, ωB97M-V at 25 °C settles it for all methods. Every method's barrier is along the path that is lowest by ωB97M-V, which needn't be its own lowest. Rates are Eyring's, with no tunnelling or recrossing. The continuum is that of pure water at 25 °C at every temperature, which is a rough stand-in for a hot or concentrated bath, and its own entropy is counted in the energy. Bringing molecules together costs a gas's entropy here, so a barrier from the separate reactants probably grows too fast with temperature, by roughly 15 kJ/mol in 100 K, and these rates give no reliable activation energy."}, "known_errors": "These calculations missed their check against measurements, in every method. On 31 measured rates of molecules in water, ωB97M-V's barriers are 13 kJ/mol (17%) off on average, which is over a hundredfold in rate. It orders 49 of 53 clearly different pairs of molecules' rates rightly, but its differences are about as far off as the measured ones are large. Against 19 etch rates of Si, Ge and their compounds, each taken as one site's barrier, it's 27 kJ/mol (30%) off, and orders only 16 of 21 clear pairs rightly, so it doesn't predict selectivities. Its 22 activation energies are 30 kJ/mol (51%) too low on average. No molecule tested an oxidation, fluoride's attack on Si, or any bond of Si or Ge but Si–O, and nothing tested HfO₂, ZrO₂, a low-k film or any III–V compound but AlN. For Si–Si and Si–H bonds, ωB97M-V's barriers are 4 kJ/mol (5%) off on average against five etch rates of silicon, in baths with no oxidant. Water's own path also runs in such a bath, so a barrier above water's doesn't mean that this etchant slows the step. In our own tests, three new searches in place of the one, with an earlier and less thorough way of following them up, moved 102 barriers by 4 kJ/mol (6%) on average, 13 of them by over 10, and by at most 26. Converging and vibrating the structures again in a triple-zeta basis on every atom moved 21 smaller cases' barriers by 1.2 kJ/mol (1.4%) on average, and by at most 4. The forces leave out the grid's response. Adding it, on a finer grid, moved 34 structures' free energies by 0.3 kJ/mol on average (0.4% of a typical barrier), and by at most 3.", "separate_reactants": {"about": "The zero of every level is the cluster alone at 1 mol/L, and the etchant together with its waters at 1 mol/L, each in the continuum.", "cluster": {"centre": "Si2", "centre's_charge": 0.56, "centre's_neighbours": [{"atoms": "Si2–Si8", "group": "SiH(Si)(Si), which leaves", "length_ang": 2.385, "bond_order": 0.92, "charge": -0.01}, {"atoms": "Si2–O1", "group": "OH", "length_ang": 1.675, "bond_order": 0.75, "charge": -0.89, "hydrogen_bonds_accepted": 0, "angle_from_the_leaving_atom": 115}, {"atoms": "Si2–Si3", "group": "SiH₂(Si)", "length_ang": 2.351, "bond_order": 0.97, "charge": 0.21, "angle_from_the_leaving_atom": 105}, {"atoms": "Si2–Si10", "group": "SiH₂(Si)", "length_ang": 2.359, "bond_order": 0.94, "charge": 0.19, "angle_from_the_leaving_atom": 104}], "highest_filled_eV": -8.771, "lowest_empty_eV": 0.024}, "etchant_with_its_waters": {"molecules": "OH⁻ + 3 H₂O", "highest_filled_eV": -9.85}}, "mechanism": "direct: no adduct of the new group was found to lie on the path", "lowest_path_found": [{"point": "the reactants' complex", "molecules": "Si₉H₁₃O⁻ + 4 H₂O", "free_energy_at_25_C_kJ_per_mol": {"ωB97M-V": -19.3, "PBE0-D3(BJ)": -21.2, "r²SCAN-D4": -24.9, "LC-ωPBE-D3(BJ)": -15.1, "ωB97M-V in C-PCM": -21.8}, "energy_without_thermal_terms_by_ωB97M-V_kJ_per_mol": -83.3, "centre": "Si2", "centre's_charge": 0.61, "centre's_neighbours": [{"atoms": "Si2–Si9", "group": "SiH(Si)(Si), which leaves", "length_ang": 2.396, "bond_order": 0.9, "charge": -0.02}, {"atoms": "Si2–O1", "group": "O", "length_ang": 1.619, "bond_order": 0.91, "charge": -1.0, "hydrogen_bonds_accepted": 3, "angle_from_the_leaving_atom": 115}, {"atoms": "Si2–Si3", "group": "SiH₂(Si)", "length_ang": 2.37, "bond_order": 0.92, "charge": 0.16, "angle_from_the_leaving_atom": 103}, {"atoms": "Si2–Si7", "group": "SiH₂(Si)", "length_ang": 2.37, "bond_order": 0.92, "charge": 0.16, "angle_from_the_leaving_atom": 103}], "imaginary_modes_counted_as_real_per_cm": ["7i"]}, {"point": "saddle 1", "what": "Between the two ends of its descents, Si2–O14 forms and Si2–Si9 breaks.", "unstable_mode_per_cm": "66i", "that_mode_mostly_changes": ["Si2–O14"], "free_energy_at_25_C_kJ_per_mol": {"ωB97M-V": 46.2, "PBE0-D3(BJ)": 50.7, "r²SCAN-D4": 41.7, "LC-ωPBE-D3(BJ)": 54.8, "ωB97M-V in C-PCM": 42.3}, "energy_without_thermal_terms_by_ωB97M-V_kJ_per_mol": -17.3, "centre": "Si2", "centre's_charge": 0.63, "centre's_neighbours": [{"atoms": "Si2–Si9", "group": "SiH(Si)(Si), which leaves", "length_ang": 2.418, "bond_order": 0.88, "charge": -0.03}, {"atoms": "Si2–O1", "group": "OH", "length_ang": 1.665, "bond_order": 0.76, "charge": -0.91, "hydrogen_bonds_accepted": 0, "angle_from_the_leaving_atom": 99}, {"atoms": "Si2–Si3", "group": "SiH₂(Si)", "length_ang": 2.355, "bond_order": 0.94, "charge": 0.2, "angle_from_the_leaving_atom": 101}, {"atoms": "Si2–Si7", "group": "SiH₂(Si)", "length_ang": 2.351, "bond_order": 0.94, "charge": 0.2, "angle_from_the_leaving_atom": 102}, {"atoms": "Si2–O14", "group": "OH", "length_ang": 2.699, "bond_order": 0.1, "charge": -0.91, "hydrogen_bonds_accepted": 2, "angle_from_the_leaving_atom": 178}]}, {"point": "intermediate 1", "what": "an intermediate with the bond broken and a new group on the centre", "molecules": "Si₉H₁₅O₂⁻ + 3 H₂O", "free_energy_at_25_C_kJ_per_mol": {"ωB97M-V": -36.4, "PBE0-D3(BJ)": -27.7, "r²SCAN-D4": -35.2, "LC-ωPBE-D3(BJ)": -12.1, "ωB97M-V in C-PCM": -46.7}, "energy_without_thermal_terms_by_ωB97M-V_kJ_per_mol": -104.9, "centre": "Si2", "centre's_charge": 1.1, "centre's_neighbours": [{"atoms": "Si2–Si9", "group": "SiH(Si)(Si), which leaves", "length_ang": 4.075, "bond_order": 0, "charge": -0.41}, {"atoms": "Si2–O1", "group": "OH", "length_ang": 1.65, "bond_order": 0.81, "charge": -0.92, "hydrogen_bonds_accepted": 0, "angle_from_the_leaving_atom": 156}, {"atoms": "Si2–Si3", "group": "SiH₂(Si)", "length_ang": 2.361, "bond_order": 0.92, "charge": 0.15, "angle_from_the_leaving_atom": 83}, {"atoms": "Si2–Si7", "group": "SiH₂(Si)", "length_ang": 2.366, "bond_order": 0.9, "charge": 0.11, "angle_from_the_leaving_atom": 84}, {"atoms": "Si2–O12", "group": "OH", "length_ang": 1.671, "bond_order": 0.7, "charge": -0.9, "hydrogen_bonds_accepted": 1, "angle_from_the_leaving_atom": 50}]}, {"point": "saddle 2", "what": "Between the two ends of its descents, H32 moves from O12 to Si9.", "unstable_mode_per_cm": "1277i", "that_mode_mostly_changes": ["O12–H32", "Si9–H32"], "free_energy_at_25_C_kJ_per_mol": {"ωB97M-V": -18.0, "PBE0-D3(BJ)": -15.1, "r²SCAN-D4": -31.4, "LC-ωPBE-D3(BJ)": -2.8, "ωB97M-V in C-PCM": -26.1}, "energy_without_thermal_terms_by_ωB97M-V_kJ_per_mol": -72.3, "centre": "Si2", "centre's_charge": 1.1, "centre's_neighbours": [{"atoms": "Si2–Si9", "group": "SiH(Si)(Si), which leaves", "length_ang": 3.991, "bond_order": 0, "charge": -0.19}, {"atoms": "Si2–O1", "group": "OH", "length_ang": 1.663, "bond_order": 0.77, "charge": -0.92, "hydrogen_bonds_accepted": 0, "angle_from_the_leaving_atom": 157}, {"atoms": "Si2–Si3", "group": "SiH₂(Si)", "length_ang": 2.37, "bond_order": 0.89, "charge": 0.11, "angle_from_the_leaving_atom": 83}, {"atoms": "Si2–Si7", "group": "SiH₂(Si)", "length_ang": 2.362, "bond_order": 0.91, "charge": 0.14, "angle_from_the_leaving_atom": 87}, {"atoms": "Si2–O12", "group": "OH", "length_ang": 1.641, "bond_order": 0.79, "charge": -0.95, "hydrogen_bonds_accepted": 2, "angle_from_the_leaving_atom": 46}], "other_changing_bonds": [{"atoms": "Si9–H32", "length_ang": 1.821, "bond_order": 0.57}, {"atoms": "O12–H32", "length_ang": 1.282, "bond_order": 0.35}]}, {"point": "the products' complex", "molecules": "Si₉H₁₅O₂⁻ + 3 H₂O", "free_energy_at_25_C_kJ_per_mol": {"ωB97M-V": -97.9, "PBE0-D3(BJ)": -75.9, "r²SCAN-D4": -96.0, "LC-ωPBE-D3(BJ)": -80.4, "ωB97M-V in C-PCM": -100.2}, "energy_without_thermal_terms_by_ωB97M-V_kJ_per_mol": -159.9, "centre": "Si2", "centre's_charge": 1.12, "centre's_neighbours": [{"atoms": "Si2–Si9", "group": "SiH₂(Si)(Si), which leaves", "length_ang": 4.68, "bond_order": 0, "charge": 0.22}, {"atoms": "Si2–O1", "group": "OH", "length_ang": 1.677, "bond_order": 0.72, "charge": -0.94, "hydrogen_bonds_accepted": 0}, {"atoms": "Si2–Si3", "group": "SiH₂(Si)", "length_ang": 2.375, "bond_order": 0.86, "charge": 0.1}, {"atoms": "Si2–Si7", "group": "SiH₂(Si)", "length_ang": 2.365, "bond_order": 0.9, "charge": 0.14}, {"atoms": "Si2–O12", "group": "O", "length_ang": 1.601, "bond_order": 0.95, "charge": -1.06, "hydrogen_bonds_accepted": 2}]}], "barrier": {"at_25_C_kJ_per_mol": {"ωB97M-V": 65.6, "PBE0-D3(BJ)": 71.8, "r²SCAN-D4": 66.7, "LC-ωPBE-D3(BJ)": 69.9, "ωB97M-V in C-PCM": 64.1}, "range_over_the_methods_kJ_per_mol": 7.7, "that_range_as_percent_of_ωB97M-V's_barrier": 12, "by_ωB97M-V_it_runs": "from the reactants' complex to saddle 1", "its_parts_by_ωB97M-V_kJ_per_mol": {"energy_in_a_vacuum": 56.2, "the_continuum": 9.9, "zero_point_energy": -7.3, "thermal_enthalpy": -2.8, "minus_T_times_entropy": 9.6}, "the_same_rise_by_the_structures'_B3LYP-D4_kJ_per_mol": 75.7}, "rates": [{"celsius": 25, "barrier_by_ωB97M-V_kJ_per_mol": 65.6, "log10_of_the_rate_per_second_with_1_mol_per_L_of_etchant": {"ωB97M-V": 1.3, "PBE0-D3(BJ)": 0.2, "r²SCAN-D4": 1.1, "LC-ωPBE-D3(BJ)": 0.5, "ωB97M-V in C-PCM": 1.6}, "log10_of_the_dilute_rate_constant_from_the_separate_reactants_by_ωB97M-V_L_per_mol_s": 4.7}, {"celsius": 80, "barrier_by_ωB97M-V_kJ_per_mol": 67.1, "log10_of_the_rate_per_second_with_1_mol_per_L_of_etchant": {"ωB97M-V": 2.9, "PBE0-D3(BJ)": 2.0, "r²SCAN-D4": 2.8, "LC-ωPBE-D3(BJ)": 2.3, "ωB97M-V in C-PCM": 3.2}}], "net_reaction": {"about": "That bond's reaction with the neutral reagent, between separate molecules in the continuum with no explicit water, each at 1 mol/L but for water, which is pure. Against eight measured equilibria, ωB97M-V's net reactions are 28 kJ/mol (109%) too favourable for the four in which HF replaces a borate's OH, and 6 (47%) off on average for the rest.", "smiles": "O + O[Si]12[SiH2][SiH]3[SiH2][SiH]([SiH2][SiH]1[SiH2]3)[SiH2]2 >> O[Si]1(O)[SiH2][SiH]2[SiH2][SiH2][SiH2][SiH]([SiH2]2)[SiH2]1", "free_energy_at_25_C_kJ_per_mol": {"ωB97M-V": -75.3, "PBE0-D3(BJ)": -55.6, "r²SCAN-D4": -71.1, "LC-ωPBE-D3(BJ)": -63.1, "CCSD(T)": -66.1, "ωB97M-V in C-PCM": -78.6}, "energy_without_thermal_terms_by_ωB97M-V_kJ_per_mol": -95.9}, "other_saddles_or_held_points": {"about": "These are the structures' own B3LYP-D4 energies, with no thermal terms, above the reactants' complex. None is on the paths above.", "list": [{"between": ["the reactants' complex", "an adduct"], "is_a_saddle": true, "energy_kJ_per_mol": 60.4, "changing_bonds_ang": ["Si–O 2.53"]}]}, "starts_in_the_search": 9379, "series": ["A bond across the dimer of a nine-atom cage cut from Si(100) and capped with H, in which what changes is the centre's groups", "Si–Si bonds of a centre with OH in cages cut from silicon, in which what changes is the site", "Si(OH)–Si across the dimer of a nine-atom cage cut from Si(100) and capped with H with each etchant"], "structures_ang": {"the separate cluster": ["O 1.632 2.404 2.066", "Si 0.720 1.364 1.121", "Si -0.657 0.031 2.483", "Si -0.992 -1.826 1.080", "Si -2.160 -1.159 -0.849", "Si -1.082 0.624 -1.941", "Si 1.153 0.042 -2.372", "Si 1.981 -0.185 -0.182", "Si 1.240 -2.302 0.526", "Si -0.736 2.389 -0.426", "H 2.243 3.008 1.614", "H 0.052 -0.396 3.721", "H -1.915 0.724 2.873", "H -1.702 -2.949 1.753", "H -3.542 -0.747 -0.473", "H -2.273 -2.315 -1.782", "H -1.847 1.025 -3.154", "H 1.828 1.151 -3.103", "H 1.306 -1.205 -3.169", "H 3.453 0.009 -0.069", "H 1.387 -3.340 -0.531", "H 1.971 -2.763 1.740", "H -0.075 3.524 -1.130", "H -1.987 2.892 0.205"], "the reactants' complex": ["O -1.388 0.716 1.429", "Si -0.267 0.068 0.457", "Si 1.345 -1.308 1.516", "Si 2.059 -2.713 -0.227", "Si 3.142 -1.433 -1.875", "Si 1.798 0.360 -2.585", "Si 1.082 1.614 -0.730", "Si -0.277 -0.476 -3.299", "Si -1.120 -1.343 -1.282", "Si -0.029 -3.411 -1.042", "O -0.456 4.200 2.285", "O -2.425 3.022 0.645", "O -0.359 1.733 3.642", "O -3.515 -0.788 1.960", "H -1.144 3.916 1.644", "H 0.742 -2.149 2.592", "H 2.468 -0.542 2.130", "H 2.941 -3.834 0.209", "H 3.477 -2.298 -3.042", "H 4.428 -0.908 -1.332", "H 2.515 1.155 -3.623", "H 2.216 2.154 0.073", "H 0.296 2.780 -1.230", "H -1.116 0.646 -3.809", "H -0.177 -1.496 -4.380", "H -2.606 -1.468 -1.283", "H -0.697 -4.273 -0.026", "H 0.050 -4.185 -2.313", "H -0.355 3.407 2.857", "H -2.241 3.105 -0.302", "H -2.059 2.122 0.902", "H -0.787 1.307 2.838", "H -1.014 1.654 4.351", "H -3.813 -1.111 1.097", "H -2.715 -0.223 1.753"], "saddle 1": ["O -0.320 0.485 2.449", "Si -0.139 -0.070 0.890", "Si 1.790 -1.255 0.239", "Si 0.926 -2.969 -1.124", "Si -0.105 -1.998 -3.003", "Si -1.748 -0.429 -2.392", "Si -0.823 1.200 -0.966", "Si -3.245 -1.438 -0.897", "Si -1.794 -1.832 0.910", "Si -0.717 -3.831 0.305", "O 3.341 2.362 -0.988", "O 0.094 2.996 3.593", "O 0.406 4.097 1.155", "O 1.669 1.934 0.934", "H 3.495 1.505 -1.410", "H 2.821 -0.471 -0.488", "H 2.454 -1.879 1.422", "H 1.946 -3.963 -1.568", "H -0.726 -3.063 -3.841", "H 0.931 -1.331 -3.845", "H -2.386 0.133 -3.619", "H 0.260 1.970 -1.631", "H -1.905 2.159 -0.597", "H -4.325 -0.471 -0.550", "H -3.896 -2.671 -1.422", "H -2.536 -1.965 2.199", "H -0.061 -4.492 1.470", "H -1.621 -4.831 -0.330", "H -0.008 1.382 2.711", "H 0.149 3.548 2.768", "H -0.776 3.191 3.972", "H 1.043 4.823 1.084", "H 2.690 2.159 -0.222", "H 2.149 1.803 1.764", "H 0.965 3.211 1.030"], "intermediate 1": ["O 0.574 -3.001 0.756", "Si 0.601 -1.376 0.473", "Si 2.002 -0.413 2.112", "Si 1.820 1.924 2.266", "Si -0.440 2.432 2.632", "Si -1.657 1.848 0.716", "Si -1.594 -0.492 0.513", "Si -0.699 2.901 -1.157", "Si 1.456 2.043 -1.572", "Si 2.535 2.990 0.295", "O -1.589 -4.369 -0.002", "O 1.266 -1.171 -1.047", "O 0.204 -2.429 -3.238", "O -2.231 -3.359 -2.444", "H -0.229 -3.520 0.469", "H 3.417 -0.808 1.841", "H 1.633 -1.006 3.432", "H 2.612 2.358 3.458", "H -0.588 3.894 2.896", "H -0.961 1.722 3.837", "H -3.086 2.249 0.910", "H -2.320 -1.096 1.670", "H -2.323 -0.911 -0.719", "H -1.633 2.616 -2.295", "H -0.859 4.374 -0.913", "H 1.902 3.035 -2.634", "H 2.384 4.461 0.558", "H 4.018 2.778 0.240", "H -2.324 -4.171 0.599", "H -2.789 -2.581 -2.290", "H 1.397 -0.213 -1.336", "H -1.872 -4.011 -0.885", "H 0.137 -1.745 -3.922", "H -1.367 -2.987 -2.760", "H 0.602 -1.969 -2.458"], "saddle 2": ["O -2.224 -1.621 -1.628", "Si -1.002 -0.800 -0.858", "Si -1.167 1.508 -1.372", "Si 0.762 2.739 -0.829", "Si 2.598 1.729 -1.885", "Si 2.887 -0.445 -1.050", "Si 1.012 -1.711 -1.689", "Si 3.126 -0.352 1.287", "Si 1.153 0.515 2.234", "Si 1.143 2.747 1.489", "O -3.550 -0.587 1.802", "O -1.105 -1.009 0.767", "O -0.441 -3.481 1.705", "O -4.663 -0.853 -0.683", "H -3.146 -1.359 -1.368", "H -2.346 2.101 -0.671", "H -1.415 1.672 -2.836", "H 0.612 4.130 -1.357", "H 2.398 1.693 -3.363", "H 3.829 2.534 -1.632", "H 4.101 -1.045 -1.685", "H 1.168 -3.117 -1.209", "H 0.973 -1.763 -3.181", "H 4.386 0.402 1.575", "H 3.378 -1.748 1.761", "H 1.418 0.581 3.719", "H 0.033 3.523 2.122", "H 2.385 3.540 1.747", "H -3.767 -1.332 2.383", "H -4.369 -0.717 0.254", "H 0.296 -3.764 1.144", "H -0.236 -0.383 1.471", "H -0.689 -2.589 1.352", "H -2.622 -0.765 1.483", "H -4.917 0.028 -0.999"], "the products' complex": ["O -2.324 -1.656 -1.834", "Si -1.144 -0.917 -0.899", "Si -1.284 1.409 -1.359", "Si 0.643 2.635 -0.809", "Si 2.517 1.658 -1.829", "Si 2.764 -0.552 -1.081", "Si 0.884 -1.790 -1.749", "Si 3.178 -0.499 1.230", "Si 1.623 0.724 2.500", "Si 1.075 2.775 1.494", "O -3.667 -0.600 1.609", "O -1.304 -1.178 0.672", "O 0.139 -3.038 1.850", "O -4.768 -0.793 -0.882", "H -3.245 -1.381 -1.598", "H -2.443 2.019 -0.638", "H -1.519 1.662 -2.814", "H 0.505 4.037 -1.310", "H 2.355 1.671 -3.311", "H 3.742 2.446 -1.509", "H 3.984 -1.135 -1.719", "H 1.073 -3.215 -1.342", "H 0.891 -1.769 -3.243", "H 4.500 0.170 1.412", "H 3.309 -1.878 1.777", "H 2.230 1.001 3.834", "H -0.088 3.379 2.206", "H 2.233 3.696 1.685", "H -3.945 -1.326 2.186", "H -4.467 -0.685 0.058", "H 0.283 -3.725 1.184", "H 0.390 -0.068 2.730", "H -0.416 -2.338 1.384", "H -2.732 -0.843 1.299", "H -4.971 0.105 -1.185"]}, "run_times": ["search by a learned potential (OrbMol-v2) plus a model of solvation (35 atoms): 1,075 s on 32 vCPUs (AMD EPYC).", "convergence of saddles, with the descents to their ends, by B3LYP-D4 in C-PCM water, in PySCF, 5 runs (35 atoms): 976 to 4,831 s each on 16 vCPUs (AMD EPYC, Intel Xeon).", "relaxation of the lowest candidates by B3LYP-D4 in C-PCM water, in PySCF, 5 runs (24 to 35 atoms): 134 to 1,525 s each on 16 vCPUs (AMD EPYC, Intel Xeon).", "vibrations by B3LYP-D4 in C-PCM water, in PySCF, 12 runs (24 to 35 atoms): 649 to 1,140 s each on 32 vCPUs (AMD EPYC, Intel Xeon).", "search by a learned potential (OrbMol-v2) plus a model of solvation, 3 runs (11 to 27 atoms): 40 to 298 s each on 16 vCPUs (AMD EPYC).", "relaxation of the lowest candidates by B3LYP-D4 in C-PCM water, in PySCF, 2 runs (3 to 11 atoms): 17 to 108 s each on 4 vCPUs (AMD EPYC).", "vibrations by B3LYP-D4 in C-PCM water, in PySCF, 2 runs (3 to 11 atoms): 7 to 101 s each on 4 vCPUs (AMD EPYC).", "search by a learned potential (OrbMol-v2) plus a model of solvation (3 atoms): 10 s on 4 vCPUs (AMD EPYC).", "def2-TZVPD single points in PySCF, in four functionals in SMD water, and in ωB97M-V also in C-PCM and a vacuum, 6 runs (27 to 35 atoms): 647 to 1,824 s each on 8 vCPUs (AMD EPYC, Intel Xeon).", "def2-TZVPD single points in PySCF, in four functionals in SMD water, and in ωB97M-V also in C-PCM and a vacuum, 3 runs (3 to 24 atoms): 18 to 795 s each on 4 vCPUs (AMD EPYC)."]}